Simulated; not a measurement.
{"formula": "MgIr4B4", "space_group": "P4_2/n", "property": "electric field gradients and quadrupole couplings", "method": {"name": "r²SCAN", "program": "dft", "known_error": "These runs use's own PAW data, which differ from the ground state's."}, "notes": ["The gradients are for atoms at rest. Vzz is the tensor's principal value of largest size. A coupling is the size of eQVzz/h, for the isotope's tabulated quadrupole moment Q (Stone, IAEA, INDC(NDS)-0833, 2021).", "Spin–orbit coupling is left out, which can move the gradients at and beside Ir. In our tests it moved some heavy elements' by next to nothing, and Bi's in Bi₂Se₃ by over half."], "caution": "Some of these results are doubtful; see the notes after them.", "values": {"sites": {"Mg": {"Vzz_1e21_V_per_m2": 4.13, "asymmetry": 0.0, "isotope": "25Mg", "quadrupole_coupling_size_MHz": 19.9, "highest_NQR_line_MHz": 5.97}, "Ir": {"Vzz_1e21_V_per_m2": 17.7, "asymmetry": 0.33, "Vzz_axis": "at right angles to c", "isotope": "191Ir", "quadrupole_coupling_size_MHz": 350, "highest_NQR_line_MHz": 178}, "B": {"Vzz_1e21_V_per_m2": 1.52, "asymmetry": 0.56, "isotope": "11B", "quadrupole_coupling_size_MHz": 1.49, "highest_NQR_line_MHz": 0.785}}}, "structure": {"origin_choice": 2, "cell": {"a": 7.448, "c": 4.089}, "sites": [["Mg", "2a", 0.25, 0.25, 0.25], ["Ir", "8g", 0.0963, 0.6354, 0.6396], ["B", "8g", 0.0413, 0.9118, 0.6369]], "relaxed_in": "r²SCAN", "starting_structure": "a calculated one from the Alexandria database"}, "ground_state": {"method": "r²SCAN", "program": "dft", "energy_above_hull_meV_per_atom": 23, "magnetic_order": "none"}, "notes_on_the_results": {"notes": ["By Löwdin's projections in the DFT code, Ir's d orbitals hold 7.89 electrons, and dxy + dx²−y² − (dxz + dyz)/2 − dz² is −0.24, with z along the axis of Vzz. These counts move charge from anions to cations, so they compare only between sites with like neighbours, and to about 0.03 electron. A positive imbalance makes Vzz more positive, but uneven p orbitals, which aren't counted, often outweigh it.", "The gradient at Ir is less sure than the known error says.", "At Mg and B, a coarser mesh of k-points may change the gradient by up to a quarter, or by 0.04 × 10²¹ V/m² where it is small."]}, "run_times": {"this_property": ["r²SCAN single point with electric field gradients (18 atoms, 792 k-points): 54 s on 4 vCPUs (Intel Xeon).", "r²SCAN single point with electric field gradients on a coarser k-mesh as a check (18 atoms, 400 k-points): 21 s on 4 vCPUs (Intel Xeon).", "r²SCAN single point (18 atoms, 400 k-points): 20 s on 16 vCPUs (Intel Xeon).", "Together these used 10 vCPU-minutes."]}}